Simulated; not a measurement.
{"formula": "CaTiF5", "space_group": "C2/c", "property": "pair of antisites", "of": {"defect": "Ca and Ti on each other's sites", "charge": 0}, "method": {"name": "r²SCAN+U (U = 1.4 eV on Ti) supercell, relaxed in a fixed cell", "program": "dft", "known_error": "It wasn't checked against measurement; in our tests larger cells changed it by up to 0.52 eV, and may change it by more where the two atoms aren't neighbours or leave their sites."}, "notes": ["Two nearby atoms of unlike elements, from among Ca and Ti, were exchanged in a ferromagnetic supercell of 70 atoms that repeats every 10.1 Å, and all atoms were relaxed in the fixed cell.", "Only the neutral defect was calculated, though in a crystal with a gap a charged one may cost less.", "The remaining notes are on the crystal's structure and ground state.", "In our tests on five chlorides and bromides, the gap in r²SCAN with a U was up to 1.5 eV too narrow. We have tested no fluoride, whose gap may be several eV too narrow.", "r²SCAN+U can choose the wrong magnetic order, or give one to a crystal that really has none.", "A U can give moments to a compound with one d electron that really has none, as it does the metal SrVO₃, and VO₂, whose ions really pair."], "caution": "Some of these results are doubtful; see the notes after them.", "values": {"energy_to_exchange_two_nearby_atoms_eV": 1.7}, "structure": {"cell": {"a": 9.088, "b": 6.613, "c": 7.679, "beta": 114.88}, "sites": [["Ca", "4e", 0, 0.4579, 0.25], ["Ti", "4a", 0, 0, 0], ["F", "4e", 0, 0.0966, 0.25], ["F", "8f", 0.0115, 0.3013, 0.9688], ["F", "8f", 0.2295, 0.021, 0.6191]], "relaxed_in": "r²SCAN+U (U = 1.4 eV on Ti)", "starting_structure": "a measured one from the Crystallography Open Database"}, "ground_state": {"method": "r²SCAN+U", "program": "dft", "energy_above_hull_meV_per_atom": 0, "magnetic_order": "ferromagnetic", "kind_of_order_is_decided_in_this_method": false}, "notes_on_the_results": {"notes": ["The cheapest pair is Ca–Ti (3.59 Å), whose exchange takes 1.70 eV.", "The mean distance to the atoms that were nearest to each site goes from 2.33 to 2.09 Å with Ti on Ca's site (7 F, which end at 1.95 to 2.38 Å) and from 1.98 to 2.22 Å with Ca on Ti's site (6 F, which end at 2.13 to 2.33 Å). The distances that shorten by 0.4 Å or more, to under 3.6 Å, are 1 F–Ti from 2.44 to 1.99 Å, 1 F–F from 3.28 to 2.64 Å, 1 F–F from 3.27 to 2.79 Å, 2 F–F from 3.40 to 2.99 Å and 1 F–F from 3.81 to 3.35 Å.", "The exchanged atoms' moments: Ti +0.7 μB, against +0.7 on its own site. Each is counted in a sphere whose size follows the atom's shortest bond, so part of a change can come from that. The crystal's gap in r²SCAN+U is 2.07 eV, and the swap leaves 1.0 empty states in it, about 1.5 eV above the valence band.", "With a U, electrons can settle in several states. Those beside the swap weren't fully searched, and no start moved an electron between atoms, so a lower state may have been missed.", "A learned potential (PET-OMat) gave DFT its first guesses, and found no other low minimum by pushing the atoms around this pair, leaving aside any in which it goes back. Also relaxed: Ca–Ti (4.07 Å), 0.23 eV higher.", "The remaining notes are on the crystal's structure and ground state.", "The magnetic order is undecided, since the lowest states are too close to rank with confidence."]}, "run_times": {"this_property": ["The learned potential PET-OMat, relaxations of a supercell with an antisite pair (70 atoms, 2 defect positions): 1.7 min on 16 vCPUs (AMD EPYC).", "r²SCAN+U relaxation in a fixed cell, 3 runs (70 atoms, 8 k-points, spin-polarised): from 2.0 min to 3.1 min (both of those: 5 steps) on 16 vCPUs (Intel Xeon), summing to 7.4 min.", "r²SCAN+U single point, 4 runs (70 atoms, spin-polarised): from 32 s (8 k-points) to 2.7 min (18 k-points) on 16 vCPUs, summing to 5.6 min.", "r²SCAN+U single point, 2 runs (14 atoms, spin-polarised): 24 s (40 k-points) and 41 s (90 k-points) on 4 vCPUs (Intel Xeon).", "Together these used 4.0 vCPU-hours.", "Its runs, timed or not, include those on the perfect crystal."]}}